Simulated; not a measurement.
{"formula": "Y6Rh5Ag", "space_group": "Immm", "property": "plasma frequency and Fermi velocity", "method": {"name": "r²SCAN", "program": "The DFT code and BoltzTraP2 26.3.1", "known_error": "In our tests on 28 metals, its plasma frequencies missed the measured ones by 13% in the median and were mostly too high, most of all in the magnets Fe and FeSn, at 1.7 and 2.6 times the measured."}, "notes": ["BoltzTraP2 interpolated the bands from 408 irreducible k-points. The sums over the Fermi surface are at 300 K, without spin–orbit coupling. The plasma frequency is Drude's, unscreened. All electrons are taken to have one mean free path λ, which isn't calculated. Correlations that make electrons heavier are left out."], "structure": {"cell": {"a": 4.883, "b": 6.865, "c": 14.685}, "sites": [["Y", "4g", 0, 0.2415, 0], ["Y", "8l", 0, 0.2537, 0.3298], ["Rh", "2b", 0, 0.5, 0.5], ["Rh", "4i", 0, 0, 0.1662], ["Rh", "4j", 0.5, 0, 0.3342], ["Ag", "2c", 0.5, 0.5, 0]], "relaxed_in": "r²SCAN", "starting_structure": "a calculated one from the Alexandria database"}, "values": {"plasma_frequency_eV": 4.34, "rms_fermi_velocity_1e5_m_per_s": 5.41, "resistivity_times_mean_free_path_1e-16_ohm_m2": 15.4, "lowest_plasma_frequency_eV": 3.7, "highest_plasma_frequency_eV": 4.74, "resistivity_times_mean_free_path_along_best_axis_1e-16_ohm_m2": 13.5, "resistivity_times_mean_free_path_along_worst_axis_1e-16_ohm_m2": 19.1}, "ground_state": {"method": "r²SCAN", "program": "dft", "energy_above_hull_meV_per_atom": 13, "magnetic_order": "none"}, "notes_on_the_results": {"notes": ["The plasma frequency is 4.74 eV along c, 4.50 along a and 3.70 along b, with a root mean square of 4.34.", "The resistivity times λ is 13.5 × 10⁻¹⁶ Ω m² along c, 14.8 along a and 19.1 along b, with a harmonic mean of 15.4."]}, "run_times": {"this_property": ["r²SCAN single point with band energies, 5 runs (12 atoms, 200 k-points): from 11 s (bands at 65 k-points) to 41 s (bands at 320 k-points) on 16 vCPUs, summing to 2.2 min.", "BoltzTraP2, band interpolation and Boltzmann transport, 3 runs (12 atoms, 9 bands): from 7 s (65 irreducible k-points) to 8 s (408 irreducible k-points) on 4 vCPUs (AMD EPYC), summing to 23 s.", "Together these used 36 vCPU-minutes."]}}